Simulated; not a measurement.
{"formula": "Cs2Ni3S4", "space_group": "P6_3/mmc", "property": "point defect", "of": {"defect": "interstitial Ni"}, "method": {"name": "r²SCAN+rVV10 supercell at one k-point, searched from several starting structures in PBEsol, corrected for its size, and set against HSE06's band edges", "program": "VASP 6.6.1, with our DFT code for the band edges and the permittivity, and pydefect 0.10.1 for the correction"}, "notes": ["Charges from +4 to −2 were calculated, in a supercell of 54 atoms whose images lie 10.1 Å apart. There, at one mean-value k-point, away from Γ, VASP relaxed 26 defect structures with PBEsol, and then, with r²SCAN+rVV10, the best at each charge that the defect held. A relaxation stops, often at its first step in the second functional, once it is predicted to gain under 4 meV more in the first or 8 meV in the second, and that gain is counted. One that runs out of steps may have up to 50 meV left. The size correction (after Kumagai and Oba) uses a static permittivity of 6.4 to 8.9 by axis.", "Only its likeliest places were calculated, so a lower one may have been missed. Only the nearest neighbours are listed, so longer bonds may be left out.", "The remaining notes are on the crystal's structure and ground state.", "The gap in r²SCAN+rVV10 is typically 20 to 30% too narrow, by our tests."], "caution": "Some of these results are doubtful; see the notes after them.", "values": {"stable_charges": null, "transition_levels": null, "formation_energy_with_fermi_level_at_valence_band_top_eV": null, "formation_energy_with_fermi_level_in_mid_gap_eV": null}, "structure": {"cell": {"a": 5.81, "c": 14.951}, "sites": [["Cs", "4f", "1/3", "2/3", 0.0877], ["Ni", "6h", 0.8337, 0.6674, 0.25], ["S", "4e", 0, 0, 0.1548], ["S", "4f", "1/3", "2/3", 0.6548]], "relaxed_in": "r²SCAN+rVV10", "starting_structure": "a calculated one from the Materials Project"}, "ground_state": {"method": "r²SCAN+rVV10", "program": "our DFT code", "energy_above_hull_meV_per_atom": 0, "magnetic_order": "none"}, "notes_on_the_results": {"notes": ["The band edges are HSE06's, by our DFT code, 2.4 eV apart. Aligned by the mean electrostatic potential, HSE06's valence-band top lies 0.76 eV below r²SCAN+rVV10's, and its conduction-band bottom 0.53 eV above r²SCAN+rVV10's, whose gap is 1.09 eV with the supercell's settings. Unless it is said below, a deep level stays put while those edges move, so its depth changes by that edge's shift.", "The defect's levels aren't settled, since at a charge of +2 and +1 a run didn't finish or didn't settle.", "The study goes on without counting those runs of the defect, so none of the numbers below is settled. That leaves no calculated state at a charge of +2, though one there may be stable. It may lie far lower, so any formation energy below may be far too high, and any charge beyond those that were calculated is a guess. As the Fermi level rises through the gap, the defect's charge goes from +1 to 0. (+1/0) lies 0.79 eV above the valence-band top and 1.59 eV below the conduction-band bottom. But one of the defect's orbitals is on the border between those that move with their band edge and those that don't, which leaves its acceptor level (between 1.96 and 2.38 eV above the valence-band top) unsettled.", "At a charge of +1, with one unpaired electron and 45% of the atoms' spin on one Ni, it has 2 S at 2.12 Å. At a charge of 0, it has 2 S at 2.12 Å.", "Formation energy, not settled: 1.26 eV with the Fermi level in mid-gap (0.47 eV at the valence-band top and 1.26 eV at the conduction-band bottom), under the conditions of growth that favour the defect most, with a chemical potential, counted from the element at 0 K, of 0.00 eV for Ni, in equilibrium with elemental Ni. Under the conditions that favour it least, it costs 0.94 eV more.", "At a charge of +1 the defect can capture an electron from the conduction-band bottom, which frees 1.59 eV. Its luminescence isn't settled, since its levels aren't, so these numbers are only for information. The atoms then move, by 1.3 amu^½ Å in mass-weighted distance, and give 0.07 eV to phonons, so the emission peaks at 1.52 eV. They relax too little within the cell for the phonons' energy to be told from noise, but by a classical estimate the band is 0.14 eV wide at half its height at 300 K. As it came, that energy is 22 meV, for a Huang–Rhys factor of 3.2, which is only for information. The two states' parabolas cross 8.2 eV up, which is the classical barrier to capture without light. Any error in HSE06's gap passes into these energies.", "At a charge of +1 at least one starting structure didn't settle, or rearranged the whole cell, and is left out. Where Ni has a partly filled d or f shell, its levels are less sure, since r²SCAN misplaces such a shell.", "Another form of this crystal is 3 meV per atom lower, so this one may be unstable to a distortion that this supercell can't hold."], "on_the_method": {"known_error": "This sort of defect wasn't checked systematically, but donors' levels deeper than 0.1 eV were 0.4 eV from measured ones on average, and anion vacancies' 0.6 eV; formation energies were 0.5 eV off for Schottky and Frenkel pairs, nearly all in halides, and a like calculation of neutral oxygen vacancies was 0.8 eV off."}}, "run_times": {"this_property": ["Our DFT code, r²SCAN single point, 2 runs (18 atoms): 14 s (32 k-points) and 19 s (147 k-points) on 4 vCPUs (AMD EPYC).", "Our DFT code, r²SCAN single point with band energies, 3 runs (18 atoms, 32 k-points): from 10 s (bands at 33 k-points) to 11 s (bands at 42 k-points) on 16 vCPUs (AMD EPYC), summing to 31 s.", "Our DFT code, HSE06 single point with band energies (18 atoms, 50 k-points, bands at 3 k-points): 3.4 min on 16 vCPUs (AMD EPYC).", "Our DFT code, r²SCAN single point with band energies (18 atoms, 50 k-points, bands at 4 k-points): 12 s on 4 vCPUs (AMD EPYC).", "Our DFT code, r²SCAN DFPT Γ-point phonons, permittivity and Born charges with their ground state (18 atoms, 81 k-points, further k-points of its own for the field's response): 85 s on 16 vCPUs (AMD EPYC).", "pydefect, finite-size charge corrections, 27 runs: 2 to 3 s each on 4 vCPUs (AMD EPYC), summing to 65 s.", "Its runs, timed or not, include those on the perfect crystal, and any on an element, but not those behind its hull of competing phases."]}}